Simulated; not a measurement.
{"formula": "MgFeNpO6", "space_group": "P-31c", "property": "refractive index and optical absorption", "method": {"name": "r²SCAN+U by independent particles, moved to HSE06's gap, without excitons, local fields, phonons or spin–orbit coupling", "program": "dft", "known_error": "We have no test on magnets, and in our tests on 54 other crystals with direct gaps over 1.2 eV, it missed the refractive index measured below the gap by 3% on average."}, "notes": ["Spin–orbit coupling, which is left out, narrows the band gap by an estimated 0.17 eV, and may move the onsets by as much.", "The onsets share the error of HSE06's gap. In our tests on 44 magnetic insulators of 3d metals, HSE06 missed the measured gap, mostly an edge of absorption, by 0.7 eV on average, and was usually too wide.", "The remaining notes are on the crystal's structure and ground state.", "In our tests on oxides, the gap in r²SCAN with a U missed measured ones by 0.5 eV on average, and was about as often too wide as too narrow.", "With spin–orbit coupling a gap in r²SCAN+U is usually too narrow, so it needn't be nearer the real one than the gap without.", "r²SCAN+U can choose the wrong magnetic order, or give one to a crystal that really has none."], "caution": "Some of these results are doubtful; see the notes after them.", "structure": {"cell": {"a": 5.206, "c": 8.779}, "sites": [["Mg", "2c", "1/3", "2/3", 0.25], ["Fe", "2b", 0, 0, 0], ["Np", "2d", "2/3", "1/3", 0.25], ["O", "12i", 0.0091, 0.335, 0.6284]], "relaxed_in": "r²SCAN+U (U = 2.5 eV on Fe)", "starting_structure": "a calculated one from the Alexandria database"}, "values": {"refractive_index_at_long_wavelengths": 2.37, "electronic_permittivity": 5.62, "refractive_index_at_589_nm": 2.52, "refractive_index_at_589_nm_by_polarisation": {"across c": 2.56, "along c": 2.45}, "birefringence_at_long_wavelengths": 0.099, "birefringence_at_589_nm": 0.109, "abbe_number": null, "onset_of_direct_absorption_at_1_per_μm_eV": 2.7, "onset_above_band_gap_eV": 0.04, "onset_of_direct_absorption_at_10_per_μm_eV": 3.43, "direct_absorption_at_589_nm_per_μm": 0, "efficiency_of_an_ideal_solar_cell_0.5_μm_thick_by_direct_absorption_percent": 8.3}, "ground_state": {"method": "r²SCAN+U", "program": "dft", "energy_above_hull_meV_per_atom": 146, "magnetic_order": "antiferromagnetic"}, "notes_on_the_results": {"notes": ["Every transition is moved up by 1.60 eV, which makes the least direct gap 2.67 eV, as in HSE06. That is also its band gap, to within 0.02 eV.", "The transition across r²SCAN+U's least direct gap is weak: its Kane energy 2|p|²/m is 0.01 eV, as a mean over polarisations (0.01 across c and 0.02 along c). That is summed over the 4 transitions within about 0.03 eV of the lowest. No transition at that point up to 3.0 eV higher has a mean Kane energy of 1 eV.", "The polarisations' onsets lie close together: their spread, from where one reaches 1 per μm to where all do, is 0.02 eV.", "Up to 10 eV, the mean ε₂, smoothed by 0.1 eV, has peaks of 0.50 at 2.8 eV, 7.1 at 4.4 eV, 5.4 at 5.5 eV and 6.5 at 7.2 eV.", "The mean index rises by 0.1610 from 656 to 486 nm, for an Abbe number of 9.5, which doesn't count, since the crystal absorbs at or near those wavelengths.", "Sunlight (AM1.5G) offers 4.4 mA/cm² above the band gap of 2.66 eV, of which a film 500 nm thick on a mirror, with no reflection at its front, absorbs 3.8. With only the radiative loss of a perfect absorber with that gap, a film's efficiency would be 8.3%. That is as uncertain as the absorption near the edge.", "The shift exceeds the gap that it corrects, so the strength of the absorption near the edge is uncertain. Where that absorption is strong, the index is uncertain too, even at long wavelengths. In a magnet one shift for all transitions is crude, and those within an ion's own shell, which colour many such crystals, are missing. If p, d or f levels of Np form a band edge, spin–orbit coupling mixes them, which can brighten a weak or forbidden transition, though not one that parity forbids. r²SCAN+U misplaces the f levels of Np, so the transitions from or to them are unreliable.", "The order of its spins splits polarisations that the given structure makes alike, so the spread of the onsets is unsure, and the birefringence may owe something to that order.", "The remaining notes are on the crystal's structure and ground state.", "The ground state's band edges weren't searched for again with spin–orbit coupling, so its gap with that may be too wide."]}, "run_times": {"this_property": ["HSE06 single point with band energies (36 atoms, 16 k-points, bands at 5 k-points, spin-polarised): 18 min on 16 vCPUs (Intel Xeon).", "r²SCAN+U single point with independent-particle optics, 2 runs (36 atoms, 96 k-points, spin-polarised): 1.8 min (1 k-point for the optics, 113 empty bands) and 3.1 h (163 empty bands, k·p interpolation between the k-points) on 16 vCPUs (Intel Xeon).", "Together these used 55 vCPU-hours."]}}